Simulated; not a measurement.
{"formula": "TiNb2In", "space_group": "P4/mmm", "property": "plasma frequency and Fermi velocity", "method": {"name": "r²SCAN", "program": "The DFT code and BoltzTraP2 26.3.1", "known_error": "In our tests on 28 metals, its plasma frequencies missed the measured ones by 13% in the median and were mostly too high, most of all in the magnets Fe and FeSn, at 1.7 and 2.6 times the measured."}, "notes": ["BoltzTraP2 interpolated the bands from 612 irreducible k-points. The sums over the Fermi surface are at 300 K, without spin–orbit coupling. The plasma frequency is Drude's, unscreened. All electrons are taken to have one mean free path λ, which isn't calculated. Correlations that make electrons heavier are left out."], "values": {"plasma_frequency_eV": 4.23, "rms_fermi_velocity_1e5_m_per_s": 3.42, "resistivity_times_mean_free_path_1e-16_ohm_m2": 10.5, "lowest_plasma_frequency_eV": 3.42, "highest_plasma_frequency_eV": 4.59, "resistivity_times_mean_free_path_along_best_axis_1e-16_ohm_m2": 9.39, "resistivity_times_mean_free_path_along_worst_axis_1e-16_ohm_m2": 13.6}, "structure": {"cell": {"a": 4.001, "c": 4.58}, "sites": [["Ti", "1a", 0, 0, 0], ["Nb", "2e", 0, 0.5, 0.5], ["In", "1c", 0.5, 0.5, 0]], "relaxed_in": "r²SCAN", "starting_structure": "a calculated one from the Alexandria database"}, "ground_state": {"method": "r²SCAN", "program": "dft", "energy_above_hull_meV_per_atom": 27, "magnetic_order": "none"}, "notes_on_the_results": {"notes": ["The plasma frequency is 4.59 eV in the ab plane and 3.42 along c, with a root mean square of 4.23. On their own k-mesh, these sums have 1.07 states per eV and atom at the Fermi level.", "The resistivity times λ is 9.39 × 10⁻¹⁶ Ω m² in the ab plane and 13.6 along c, with a harmonic mean of 10.5."]}, "run_times": {"this_property": ["r²SCAN single point with band energies, 5 runs (4 atoms, 588 k-points): from 8 s (bands at 100 k-points) to 15 s (bands at 320 k-points) on 4 vCPUs (AMD EPYC), summing to 57 s.", "BoltzTraP2, band interpolation and Boltzmann transport, 3 runs (4 atoms, 3 bands): from 4 s (100 irreducible k-points) to 5 s (612 irreducible k-points) on 4 vCPUs (Intel Xeon), summing to 13 s.", "Together these used 4.7 vCPU-minutes."]}}